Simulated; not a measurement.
{"formula": "SrCaCd2Pb2", "space_group": "P3m1", "property": "plasma frequency and Fermi velocity", "method": {"name": "r²SCAN", "program": "The DFT code and BoltzTraP2 26.3.1", "known_error": "In our tests on 28 metals, its plasma frequencies missed the measured ones by 13% in the median and were mostly too high, most of all in the magnets Fe and FeSn, at 1.7 and 2.6 times the measured."}, "notes": ["BoltzTraP2 interpolated the bands from 8181 irreducible k-points. The sums over the Fermi surface are at 300 K, without spin–orbit coupling. The plasma frequency is Drude's, unscreened. All electrons are taken to have one mean free path λ, which isn't calculated. Correlations that make electrons heavier are left out."], "caution": "Some of these results are doubtful; see the notes after them.", "structure": {"cell": {"a": 4.993, "c": 8.104}, "sites": [["Sr", "1a", 0, 0, 0], ["Ca", "1a", 0, 0, 0.4978], ["Cd", "1b", "1/3", "2/3", 0.3088], ["Cd", "1c", "2/3", "1/3", 0.7905], ["Pb", "1b", "1/3", "2/3", 0.6978], ["Pb", "1c", "2/3", "1/3", 0.2107]], "relaxed_in": "r²SCAN", "starting_structure": "a calculated one from the Open Quantum Materials Database"}, "values": {"plasma_frequency_eV": 1.19, "rms_fermi_velocity_1e5_m_per_s": 4.09, "resistivity_times_mean_free_path_1e-16_ohm_m2": 153, "lowest_plasma_frequency_eV": 0.87, "highest_plasma_frequency_eV": 1.32, "resistivity_times_mean_free_path_along_best_axis_1e-16_ohm_m2": 128, "resistivity_times_mean_free_path_along_worst_axis_1e-16_ohm_m2": 252}, "ground_state": {"method": "r²SCAN", "program": "dft", "energy_above_hull_meV_per_atom": 2, "magnetic_order": "none"}, "notes_on_the_results": {"notes": ["The plasma frequency is 1.32 eV in the ab plane and 0.87 along c, with a root mean square of 1.19. On their own k-mesh, these sums have 0.095 states per eV and atom at the Fermi level.", "The resistivity times λ is 128 × 10⁻¹⁶ Ω m² in the ab plane and 252 along c, with a harmonic mean of 153.", "In this method it has few carriers, whose number rests on a slight overlap of the bands, so these figures are only rough.", "The remaining notes are on the crystal's structure and ground state.", "Spin–orbit coupling takes the ground state's density of states at the Fermi level from 0.09 to 0.13 per eV per atom."]}, "run_times": {"this_property": ["r²SCAN single point with band energies, 2 runs (6 atoms, 288 k-points): 12 s (bands at 54 k-points) and 19 s (bands at 147 k-points) on 4 vCPUs (AMD EPYC).", "r²SCAN single point with band energies, 11 runs (6 atoms, 288 k-points): from 16 s (bands at 320 k-points) to 96 s (bands at 2,727 k-points) on 16 vCPUs, summing to 7.3 min.", "BoltzTraP2, band interpolation and Boltzmann transport, 5 runs (6 atoms, 4 bands): from 3 s (54 irreducible k-points) to 32 s (2,555 irreducible k-points) on 4 vCPUs (Intel Xeon), summing to 47 s.", "BoltzTraP2, band interpolation and Boltzmann transport (6 atoms, 4 bands, 8,181 irreducible k-points): 4.2 min on 32 vCPUs (Intel Xeon).", "Together these used 4.3 vCPU-hours."]}}